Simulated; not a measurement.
{"formula": "KFeBP2O8(OH)", "space_group": "P2_1/c", "property": "orbital make-up of the electronic states", "method": {"name": "r²SCAN+U (U = 2.5 eV on Fe), with Löwdin's projections of the states", "program": "our DFT code", "known_error": "In our tests on eleven compounds of Cr to Ni, VASP's U, which acts on other orbitals than our DFT code's, gave the d states 1 to 9 points more of the valence edge, in one made the lowest empty state another band's, and moved the d states' centre up by up to 0.4 eV and the anion's p down by up to 0.6 in the five where those were compared, while another choice of orbitals often changes a share by 10 to 60% of itself."}, "notes": ["Our DFT code projects the states on free atoms' orbitals, made orthogonal by Löwdin's method, and our own script averages over energy, so counts and shares are approximate.", "A shell's centre is the mean energy of the middle 80% of its filled states, over all its element's atoms, and its marks are the means around their 10% and 90% points. Its count includes its share of the bonds, so a formally empty shell has one too.", "What a shell has below the lowest energy that is counted, as in the 2s bands of N, O and F, is left out, so its count can be short.", "Energies are from the valence-band top, and states are counted down to −12 eV, or −17 for K 3p. A shell may have gaps between its marks, so its centre is a mean and needn't be a level. Weight in a distant band can pull a mark far out, and the centre too.", "The U lowers the filled states of the shell that it acts on and raises the empty ones, so these figures depend on its size.", "The shares of the highest filled and the lowest empty state are means over any states that are degenerate with them. Those within 0.3 eV can differ, since a flatter band nearby can outweigh that state.", "The rest of the states lies in shells that aren't named, such as most elements' outer s, or in no orbital, as between the atoms. Most metals' empty p shells aren't projected on, so their neighbours' counts and shares take in part of that weight.", "The remaining notes are on the crystal's structure and ground state.", "In our tests on oxides, the gap in r²SCAN with a U missed measured ones by 0.5 eV on average, and was about as often too wide as too narrow.", "r²SCAN+U can choose the wrong magnetic order, or give one to a crystal that really has none."], "values": {"filled_shells": {"K 3p": {"electrons_per_atom": 6.0, "centre_eV": -11.09, "lower_mark_eV": -11.2, "upper_mark_eV": -11.1}, "Fe 3d": {"electrons_per_atom": 5.6, "centre_eV": -5.54, "lower_mark_eV": -7.4, "upper_mark_eV": -1.7}, "H 1s": {"electrons_per_atom": 0.3, "centre_eV": -6.75, "lower_mark_eV": -8.3, "upper_mark_eV": -3.4}, "B 2p": {"electrons_per_atom": 1.1, "centre_eV": -6.58, "lower_mark_eV": -9.0, "upper_mark_eV": -3.4}, "P 3p": {"electrons_per_atom": 1.1, "centre_eV": -5.23, "lower_mark_eV": -7.9, "upper_mark_eV": -2.3}, "O 2p": {"electrons_per_atom": 5.0, "centre_eV": -2.99, "lower_mark_eV": -7.2, "upper_mark_eV": -0.5}}, "shares_within_0.3_eV_of_the_valence_band_top_percent": {"O 2p": 91, "Fe 3d": 6, "the rest": 2}, "shares_within_0.3_eV_of_the_conduction_band_bottom_percent": {"Fe 3d": 91, "O 2p": 7, "P 3p": 1, "the rest": 1}, "shares_of_the_highest_filled_state_percent": {"O 2p": 91, "Fe 3d": 6, "the rest": 2}, "shares_of_the_lowest_empty_state_percent": {"Fe 3d": 92, "O 2p": 5, "the rest": 2}}, "structure": {"cell": {"a": 9.44, "b": 8.121, "c": 9.654, "beta": 101.47}, "sites": [["K", "4e", 0.1936, 0.083, 0.0804], ["Fe", "4e", 0.2097, 0.6566, 0.9346], ["H", "4e", 0.3962, 0.0899, 0.4995], ["B", "4e", 0.33, 0.0734, 0.6904], ["P", "4e", 0.0771, 0.5536, 0.2116], ["P", "4e", 0.4223, 0.7477, 0.7199], ["O", "4e", 0.0749, 0.5149, 0.8056], ["O", "4e", 0.0972, 0.6645, 0.0894], ["O", "4e", 0.1116, 0.6409, 0.3556], ["O", "4e", 0.1852, 0.0959, 0.7205], ["O", "4e", 0.3108, 0.0607, 0.5347], ["O", "4e", 0.3478, 0.6296, 0.8043], ["O", "4e", 0.3725, 0.7224, 0.5621], ["O", "4e", 0.4026, 0.571, 0.2633], ["O", "4e", 0.4105, 0.2228, 0.7392]], "relaxed_in": "r²SCAN+U (U = 2.5 eV on Fe)", "starting_structure": "a calculated one from the Materials Project"}, "ground_state": {"method": "r²SCAN+U", "program": "our DFT code", "energy_above_hull_meV_per_atom": 0, "magnetic_order": "antiferromagnetic"}, "notes_on_the_results": {"notes": ["The highest energy at which K 3p holds most of the states is −11.05 eV, and the next band begins 0.65 eV above that."]}, "run_times": {"this_property": ["Our DFT code, r²SCAN+U single point with density of states (60 atoms, 3×3×3 k-mesh, 252-point k-mesh for the density of states, spin-polarised): 8.7 min on 16 vCPUs (AMD EPYC)."]}}